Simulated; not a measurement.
{"formula": "C8H6Br2Cu2N4", "space_group": "P2_1/c", "property": "relaxed structure and formation energy", "method": {"name": "r²SCAN+rVV10", "program": "dft", "known_error": "On molecular and organic crystals with hydrogen in our tests, none with a Hubbard U, it put 14 formation energies 0.1 eV per atom below their measured enthalpies, and made volumes 5% too small, on average. Its competing phases and elements may have used any of our builds. Put on one zero, their energies agreed within 0.13 meV per atom in nine of ten, but about one magnetic run in fifty ended in another state."}, "notes": ["The hull is built from a list of measured and predicted phases of these elements, in the same method. Most of those were relaxed by a learned potential and then loosely by DFT, which in a few left the potential's cell as it was.", "In our tests the cohesive energies of 22 transition metals missed by 0.4 eV per atom on average, and a compound carries its elements' errors in proportion.", "The formation energy leaves out zero-point energy, which matters with so much hydrogen.", "An organic compound can lie far above the hull and still keep, since its bonds change only over high barriers.", "The groups are judged by their atoms' distances, and leave out bonds to metals.", "A label such as C1 counts that element's sites, in the structure's order.", "The formation energy is relative to fcc Cu, graphite, N₂ molecules, H₂ molecules and solid Br₂.", "Our list of phases has no other structure of this formula, so none was compared.", "r²SCAN binds monovalent Cu in halides too weakly against divalent Cu and the metal, by 0.3 to 0.5 eV for each Cu atom in our tests against measurement. So it makes the real CuCl, CuBr and CuI unstable, and halides with less Cu too stable.", "r²SCAN+rVV10 puts Cu's and Ag's filled d levels too high, so such a compound's gap is typically 0.6 to 1.1 eV too narrow, and can close."], "structure": {"cell": {"a": 6.369, "b": 13.754, "c": 6.691, "beta": 113.04}, "sites": [["Cu", "4e", 0.0106, 0.2357, 0.2295], ["C", "4e", 0.1948, 0.5526, 0.2394], ["C", "4e", 0.3154, 0.6118, 0.922], ["C", "4e", 0.3384, 0.0069, 0.6847], ["C", "4e", 0.4145, 0.5255, 0.0272], ["N", "4e", 0.1183, 0.6383, 0.1438], ["N", "4e", 0.1693, 0.6647, 0.9741], ["H", "4e", 0.1377, 0.5327, 0.3668], ["H", "4e", 0.3523, 0.6419, 0.7896], ["H", "4e", 0.3893, 0.0754, 0.7696], ["Br", "4e", 0.2561, 0.172, 0.0566]], "relaxed_in": "r²SCAN+rVV10", "before_relaxation": {"source": "a measured one from the Crystallography Open Database", "space_group": "P2_1/c", "cell": {"a": 6.712, "b": 13.45, "c": 6.807, "beta": 112.79}, "sites": [["Cu", "4e", 0.0263, 0.2344, 0.2449], ["C", "4e", 0.2027, 0.5504, 0.2316], ["C", "4e", 0.3203, 0.6137, 0.9259], ["C", "4e", 0.3443, 0.0088, 0.6791], ["C", "4e", 0.4165, 0.5259, 0.0286], ["N", "4e", 0.1263, 0.6352, 0.1355], ["N", "4e", 0.1772, 0.6654, 0.9725], ["H", "4e", 0.1586, 0.5285, 0.3429], ["H", "4e", 0.3609, 0.6381, 0.814], ["H", "4e", 0.3904, 0.0722, 0.7461], ["Br", "4e", 0.2405, 0.1659, 0.0611]]}}, "values": {"formation_energy_eV_per_atom": 0.027, "energy_above_hull_meV_per_atom": 294, "cohesive_energy_eV_per_atom": 4.8, "band_gap_eV": 0.82, "gap_is_direct": false, "least_direct_gap_eV": 0.89, "density_g_per_cm3": 2.74, "volume_Å3_per_atom": 12.26, "magnetic_order": "none", "covalent_groups_of_non_metals_per_formula_unit": {"C8H6N4": 1}, "dimensions_of_bonding": 2, "is_polar": false, "nearest_neighbours_Å": {"C–H": 1.08, "C–N": 1.33, "C–C": 1.38, "Cu–N": 1.93, "Cu–Br": 2.44}, "neighbours": {"Cu": "2 N at 1.93 and 1.96 Å (124° apart) and 2 Br at 2.44 and 2.48 Å [CuN₂Br₂ tetrahedron, angles 101 to 124°]", "C1 and C2": "1 H at 1.08 to 1.09 Å, 1 N at 1.33 to 1.34 Å and 1 C at 1.38 to 1.40 Å (N–C–C 123 to 124°)", "C3": "1 H at 1.08 Å and 2 C at 1.38 and 1.39 Å (C–C–C 118°)", "C4": "3 C (1 at 1.39, 1 at 1.40 and 1 at 1.46 Å)", "N1 and N2": "1 C at 1.33 to 1.34 Å, 1 N at 1.35 Å (C–N–N 118 to 120°) and 1 Cu at 1.93 to 1.96 Å", "H1, H2 and H3": "1 C at 1.08 to 1.09 Å", "Br": "2 Cu at 2.44 and 2.48 Å (86° apart)"}, "shortest_distances_of_other_pairs_Å": {"Cu–Cu": 3.37}, "lowest_mixture_of_other_formulas": [{"formula": "NH4Br", "space_group": "P-43m", "share_of_atoms": 0.409, "formation_energy_eV_per_atom": -0.6, "structure_is_from": "the Materials Project"}, {"formula": "C", "share_of_atoms": 0.364}, {"formula": "N2", "space_group": "P4_2/mnm", "share_of_atoms": 0.114, "formation_energy_eV_per_atom": -0.047, "structure_is_from": "the Materials Project"}, {"formula": "Cu", "share_of_atoms": 0.074}, {"formula": "Cu3Br4", "space_group": "P-43m", "share_of_atoms": 0.04, "formation_energy_eV_per_atom": -0.405, "structure_is_from": "OQMD"}], "energy_above_that_mixture_meV_per_atom": 294}, "measured": ["Measured at an unlisted temperature: a = 6.712 Å, b = 13.450 Å, c = 6.807 Å and β = 112.79° (Dalton transactions, 2007; COD 7005653). The relaxed volume is 4.8% smaller. In the measured cell, the relaxed fractional coordinates put every atom but H within 0.15 Å of its measured place, and every H within 0.26 Å. A measured place of H is often rough, above all where it was found with X-rays, which hardly see H and put it too near the atom that it is bonded to. One Cu atom's 2 nearest N in the measured crystal lie at a mean of 2.05 Å, and in the relaxed one the same atoms lie at a mean of 1.94 Å. Either the calculation or the measurement may be at fault, since published coordinates are often much less sure than the cell.", "Measured: volume 12.88 Å³/atom (296 K, diffraction)."], "notes_on_the_results": {"notes": ["DFT reaches this structure both by itself and after a learned potential has taken the relaxation's first steps. No distortion of lower symmetry was looked for, except any that an order of spins or orbitals brings, so the crystal may be unstable against one.", "Through its 2 N and 2 Br, Cu shares corners with 2 Cu (Cu–Br–Cu 86°). That count leaves out C.", "The strongest bonds, judged by their lengths, form layers, and the shortest contact between those is H–Br at 2.73 Å. Between atoms other than H it is C–N at 3.40 Å.", "No moments survive from a start with parallel spins.", "The band gap is indirect, from the zone-boundary point k = (0.5, 0, 0) to a point near k = (0.08, 0, 0.42). The least direct gap lies at a point near k = (0.14, 0, 0.36). Here k is in the reciprocal axes of the conventional cell."]}, "run_times": {"relaxation_and_ground_state": ["The learned potential PET-MAD, first guess at the structure, which DFT may not use (44 atoms): 29 s on 4 vCPUs (AMD EPYC).", "r²SCAN+rVV10 single point, 4 runs (44 atoms): from 14 s (18 k-points, spin-polarised) to 24 s (96 k-points) on 16 vCPUs (AMD EPYC), summing to 75 s.", "r²SCAN+rVV10 relaxation, 4 runs (44 atoms): from 17 s (20 k-points, 5 steps) to 48 s (40 k-points, 13 steps) on 16 vCPUs (AMD EPYC), summing to 1.9 min.", "r²SCAN+rVV10 single point with band energies, 2 runs (44 atoms, 48 k-points): 22 s (bands at 32 k-points) and 39 s (bands at 112 k-points) on 16 vCPUs (AMD EPYC).", "Together these used 68 vCPU-minutes."]}}